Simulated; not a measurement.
{"formula": "InBO3", "space_group": "R-3c", "property": "point defect", "of": {"defect": "Cl on O's site"}, "method": {"name": "r²SCAN supercell at one k-point, searched from several starting structures in PBEsol, corrected for its size, and set against HSE06's band edges", "program": "VASP 6.6.1, with our DFT code for the band edges and the permittivity, and pydefect 0.10.1 for the correction", "known_error": "Twenty donors' levels were 0.15 eV from measured ones on average, but the seven deeper than 0.1 eV were 0.4 off and the worst 1.4; formation energies were 0.5 eV off for Schottky and Frenkel pairs, nearly all in halides, and a like calculation of neutral oxygen vacancies was 0.8 eV off."}, "notes": ["Charges from +1 to −1 were calculated, in a supercell of 80 atoms whose images lie 9.7 Å apart. There, at one mean-value k-point, away from Γ, VASP relaxed seven defect structures with PBEsol, and then, with r²SCAN, the best at each charge that the defect held. A relaxation stops, often at its first step in the second functional, once it is predicted to gain under 4 meV more in the first or 8 meV in the second, and that gain is counted. One that runs out of steps may have up to 50 meV left. The size correction (after Kumagai and Oba) uses a static permittivity of 9.3 to 9.5 by axis.", "Only the nearest neighbours are listed, so longer bonds may be left out.", "The remaining notes are on the crystal's structure and ground state.", "The gap in r²SCAN is typically 20 to 30% too narrow, by our tests."], "caution": "Some of these results are doubtful; see the notes after them.", "values": {"stable_charges": null, "transition_levels": null, "formation_energy_with_fermi_level_at_valence_band_top_eV": null, "formation_energy_with_fermi_level_in_mid_gap_eV": null}, "structure": {"cell": {"a": 4.841, "c": 15.511}, "sites": [["In", "6b", 0, 0, 0], ["B", "6a", 0, 0, 0.25], ["O", "18e", 0.2844, 0, 0.25]], "relaxed_in": "r²SCAN", "starting_structure": "a measured one from the Crystallography Open Database"}, "ground_state": {"method": "r²SCAN", "program": "our DFT code", "energy_above_hull_meV_per_atom": 0, "magnetic_order": "none"}, "notes_on_the_results": {"notes": ["The band edges are HSE06's, by our DFT code, 4.7 eV apart. Aligned by the mean electrostatic potential, HSE06's valence-band top lies 0.83 eV below r²SCAN's, and its conduction-band bottom 0.26 eV above r²SCAN's, whose gap is 3.61 eV with the supercell's settings. Unless it is said below, a deep level stays put while those edges move, so its depth changes by that edge's shift.", "The defect's levels aren't settled, since at a charge of −1 the whole cell rearranged. Started from the same rearrangement, the perfect supercell gains nothing that matters in PBEsol, so the rearrangement is the defect's own, and reaches too far for this cell.", "The study goes on without counting those runs of the defect, so none of the numbers below is settled. As the Fermi level rises through the gap, the defect's charge goes from +1 to 0. (+1/0) is shallow: no deeper state of its electron was found, and a hydrogen-like model with a calculated band mass of 0.45 free-electron masses binds it by roughly 0.069 eV.", "At a charge of +1, it has 1 B at 1.83 Å and 2 In at 2.46 Å, where O had 1 B at 1.38 Å and 2 In at 2.17 Å.", "Formation energy, not settled: 1.95 eV with the Fermi level in mid-gap (−0.41 eV at the valence-band top and 4.23 eV at the conduction-band bottom), under the conditions of growth that favour the defect most, with chemical potentials, counted from the elements at 0 K, of −1.80 eV for Cl and −3.25 eV for O, in equilibrium with solid B₂O₃ from the Materials Project and solid In₂Cl₃ (structure by analogy). Where the energy is below zero, the defect would form until it had moved the Fermi level.", "At a charge of −1 at least one starting structure didn't settle, or rearranged the whole cell, and is left out. At a charge of −1 the extra electrons spread widely from each of the search's usual starting structures that settled in PBEsol, whose conduction band lies too low. So three distorted starting structures were relaxed again at a k-point where that band lies 0.60 eV higher. The lowest structure that kept those electrons localised is the best at that charge back at the usual k-point, but its distortion reaches too far for this cell. A DX centre isn't ruled out.", "These further numbers aren't settled. Another state at a charge of −1 isn't counted, since the whole cell rearranged. If it is counted, then by r²SCAN's own states, at +1, 0 and −1, the uncounted state at a charge of −1 misses being stable by 0.81 eV."]}, "run_times": {"this_property": ["Our DFT code, r²SCAN single point (10 atoms, 108 k-points): 4 s on 4 vCPUs (AMD EPYC 9R45).", "Our DFT code, HSE06 single point (10 atoms, 4×4×4 k-mesh): 5 s on 16 vCPUs (AMD EPYC).", "Our DFT code, r²SCAN single point with band energies (10 atoms, 196 k-points, bands at 4 k-points): 6 s on 4 vCPUs (Intel Xeon 6975P-C).", "Our DFT code, r²SCAN DFPT Γ-point phonons, permittivity and Born charges with their ground state (10 atoms, 108 k-points, further k-points of its own for the field's response): 21 s on 4 vCPUs (Intel Xeon 6975P-C).", "pydefect, finite-size charge corrections, 12 runs: 2 to 5 s each on 4 vCPUs, summing to 33 s.", "Its runs, timed or not, include those on the perfect crystal, and any on an element, but not those behind its hull of competing phases."]}}